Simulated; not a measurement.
{"formula": "Ti2Pt3Zn", "space_group": "C2/m", "property": "plasma frequency and Fermi velocity", "method": {"name": "r²SCAN", "program": "The DFT code and BoltzTraP2 26.3.1", "known_error": "In our tests on 28 metals, its plasma frequencies missed the measured ones by 13% in the median and were mostly too high, most of all in the magnets Fe and FeSn, at 1.7 and 2.6 times the measured."}, "notes": ["BoltzTraP2 interpolated the bands from 9223 irreducible k-points. The sums over the Fermi surface are at 300 K, without spin–orbit coupling. The plasma frequency is Drude's, unscreened. All electrons are taken to have one mean free path λ, which isn't calculated. Correlations that make electrons heavier are left out.", "These are the figures of the magnetic order that is given, and can change much with that order.", "The remaining notes are on the crystal's structure and ground state.", "r²SCAN can give a metal moments that are too large, or that the real one lacks, and can choose the wrong order."], "values": {"plasma_frequency_eV": 2.41, "rms_fermi_velocity_1e5_m_per_s": 2.92, "resistivity_times_mean_free_path_1e-16_ohm_m2": 27.5, "lowest_plasma_frequency_eV": 2.11, "highest_plasma_frequency_eV": 2.81, "resistivity_times_mean_free_path_along_best_axis_1e-16_ohm_m2": 18.5, "resistivity_times_mean_free_path_along_worst_axis_1e-16_ohm_m2": 41.8}, "structure": {"cell": {"a": 8.557, "b": 3.954, "c": 10.999, "beta": 105.76}, "sites": [["Ti", "2a", 0, 0, 0], ["Ti", "2c", 0, 0, 0.5], ["Ti", "4i", 0.3349, 0, 0.331], ["Pt", "4i", 0.0039, 0, 0.2478], ["Pt", "4i", 0.3333, 0, 0.5831], ["Pt", "4i", 0.335, 0, 0.0813], ["Zn", "4i", 0.3311, 0, 0.8322]], "relaxed_in": "r²SCAN", "starting_structure": "a calculated one from the Alexandria database"}, "ground_state": {"method": "r²SCAN", "program": "dft", "energy_above_hull_meV_per_atom": 26, "magnetic_order": "antiferromagnetic"}, "notes_on_the_results": {"notes": ["The plasma frequency is 2.81 eV along b, 2.24 along [10−1] and 2.11 at 16° from [101], with a root mean square of 2.41. On their own k-mesh, these sums have 0.39 states per eV and atom at the Fermi level.", "The resistivity times λ is 18.5 × 10⁻¹⁶ Ω m² along b, 32.3 at 7° from [10−1] and 41.8 at 8° from [101], with a harmonic mean of 27.5."]}, "run_times": {"this_property": ["r²SCAN single point with band energies, 59 runs (24 atoms, 270 k-points, spin-polarised): from 66 s (bands at 63 k-points) to 3.5 min (bands at 307 k-points) on 16 vCPUs (AMD EPYC), summing to 2.4 h.", "BoltzTraP2, band interpolation and Boltzmann transport, 4 runs (24 atoms): from 5 s (24 bands, 63 irreducible k-points) to 13 s (24 bands, 1,179 irreducible k-points) on 4 vCPUs (AMD EPYC), summing to 30 s.", "BoltzTraP2, band interpolation and Boltzmann transport, 2 runs (24 atoms, 24 bands): 28 s (3,302 irreducible k-points) and 4.3 min (9,223 irreducible k-points) on 32 vCPUs (AMD EPYC).", "Together these used 42 vCPU-hours."]}}